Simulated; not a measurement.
{"formula": "MgZn3O4", "space_group": "Cm", "property": "point defect", "of": {"defect": "interstitial Mg"}, "method": {"name": "HSE06 supercell at one k-point, with the atoms held where r²SCAN left them after a search in PBEsol, and corrected for its size", "program": "VASP 6.6.1, with our DFT code for the band gap and the permittivities, and pydefect 0.10.1 for the correction", "known_error": "This sort of defect wasn't checked systematically, but donors' levels deeper than 0.1 eV were 0.3 eV from measured ones on average, and anion vacancies' 0.5 eV."}, "notes": ["Charges from +2 to 0 were calculated, in a supercell of 72 atoms whose images lie 9.8 Å apart. There, at one mean-value k-point, away from Γ, VASP relaxed six defect structures with PBEsol, and then, with r²SCAN, the best at each charge that the defect held. A relaxation stops, often at its first step in the second functional, once it is predicted to gain under 4 meV more in the first or 8 meV in the second, and that gain is counted. One that runs out of steps may have up to 50 meV left. The size correction (after Kumagai and Oba) uses a static permittivity of 7.6 to 8.6 by axis.", "Only its likeliest places were calculated, so a lower one may have been missed. Only the nearest neighbours are listed, so longer bonds may be left out.", "The remaining notes are on the crystal's structure and ground state.", "The gap of an oxide of Zn, Cd, In or tetravalent Sn in r²SCAN is often half the real one."], "caution": "Some of these results are doubtful; see the notes after them.", "structure": {"cell": {"a": 11.784, "b": 3.25, "c": 5.609, "beta": 118.43}, "sites": [["Mg", "2a", 0, 0, 0], ["Zn", "2a", 0.2474, 0, 0.9094], ["Zn", "2a", 0.4985, 0, 0.495], ["Zn", "2a", 0.7481, 0, 0.4147], ["O", "2a", 0.0565, 0, 0.7219], ["O", "2a", 0.3064, 0, 0.3042], ["O", "2a", 0.5571, 0, 0.2204], ["O", "2a", 0.8096, 0, 0.8084]], "relaxed_in": "r²SCAN", "starting_structure": "a calculated one from the Materials Project"}, "values": {"host_band_gap_eV": 3.08, "stable_charges": [2, 1, 0], "further_charges_may_be_stable": true, "transition_levels": [{"charges": "+2/+1", "above_valence_band_eV": 2.85, "below_conduction_band_eV": 0.22, "kind": "shallow donor"}, {"charges": "+1/0", "above_valence_band_eV": 3.02, "below_conduction_band_eV": 0.05, "kind": "shallow donor"}]}, "ground_state": {"method": "r²SCAN", "program": "our DFT code", "energy_above_hull_meV_per_atom": 25, "magnetic_order": "none"}, "notes_on_the_results": {"notes": ["VASP then ran HSE06 on two of the defect's structures and on the perfect cell, with the atoms held. Those are the states that were stable in r²SCAN or might become so, and the hybrid hasn't tested any other charge. The valence-band top is the perfect cell's highest level, moved by r²SCAN's step from its k-point to the true top, and the gap of 3.1 eV is HSE06's by our DFT code.", "As the Fermi level rises through the gap, the defect's charge goes from +2 to +1, then 0. (+2/+1) is shallow: no deeper state of its electron was found, and a hydrogen-like model with a calculated band mass of 0.25 free-electron masses binds it by roughly 0.22 eV. (+1/0) is shallow: no deeper state of its electron was found, and a hydrogen-like model with a calculated band mass of 0.25 free-electron masses binds it by roughly 0.054 eV. No negative state was found to be stable in the gap.", "Counting from the valence-band top, the study from r²SCAN's energies, in the same gap, has (+2/+1) shallow, about 0.22 eV from the conduction-band bottom by a hydrogen-like model; (+1/0) shallow, about 0.054 eV from the conduction-band bottom by a hydrogen-like model.", "At a charge of +2, it has 6 O at 2.04 to 2.17 Å and 3 Zn at 2.40 Å.", "In HSE06 some of the charge is in a band at a charge of +1, so that state is left out.", "No run was made at a negative charge, since the search stops where PBEsol shows no level of the defect's own for more electrons, so such a state isn't ruled out.", "These further numbers aren't settled. A state at a charge of +1 isn't counted, since some of the charge is in a band. If it is counted, then by HSE06's own states, at +2 and +1, (+2/+1) lies 0.12 eV below the conduction-band bottom. The energy of so spread an electron depends on the cell. At its one k-point, the perfect crystal's lowest empty level lies 0.84 eV above the conduction-band bottom, and the electron gains up to 0.15 eV by exchange with itself.", "A shallow level's depth isn't the hybrid's own, since the model takes its mass and permittivity from the study in r²SCAN. HSE06 often makes so wide a gap too narrow, by a few tenths of an eV or, in the widest, by over 2 eV, so levels may lie further from one edge or both than is given, and one just inside the true gap may be missed."]}, "run_times": {"this_property": ["Our DFT code, r²SCAN single point (8 atoms, 96 k-points): 5 s on 4 vCPUs (AMD EPYC 9R45).", "Our DFT code, HSE06 single point with band energies (8 atoms, 108 k-points, bands at 1 k-point): 26 s on 16 vCPUs (AMD EPYC).", "Our DFT code, r²SCAN single point with band energies (8 atoms, 225 k-points, bands at 4 k-points): 7 s on 4 vCPUs (Intel Xeon 6975P-C).", "Our DFT code, r²SCAN DFPT Γ-point phonons, permittivity and Born charges with their ground state (8 atoms, 160 k-points, further k-points of its own for the field's response): 1.8 min on 4 vCPUs (AMD EPYC 9R45).", "pydefect, finite-size charge corrections, 7 runs: 1 to 3 s each on 4 vCPUs, summing to 14 s.", "Its runs, timed or not, include those on the perfect crystal, and the semilocal search for the defect's structures."]}}